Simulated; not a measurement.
{"series": "Core levels after a step on several surfaces: first Hf(NEt₂)₄ binds at X–H and loses NEt₂ as HNEt₂; and in this step H₂O replaces the grafted group's NEt₂ with OH, releasing HNEt₂", "what_changes": "the surface", "about": "These values are gathered from the members' own records, and the series may have further members that aren't given here. A pair of members is compared in the methods that have both. The methods disagree on it if two put it in opposite orders, each by more than any stated margin, and it's otherwise too close to tell if one is within that margin. Signs are counted likewise. A percentage is null where the mean size is within the margin. Agreement between methods doesn't show that they're right.", "quantities": [{"quantity": "Hf 4f7/2 binding energy from the clean face's vacuum level, in eV", "methods_and_checks": ["Plane-wave PAW DFT in VASP 6.6.1, as the difference of total energies with and without a core hole, corrected on a surface for the hole's periodic images. Each functional takes the same structure, which r²SCAN+rVV10 in our DFT code relaxed, mostly from a learned potential's proposal. Each element's binding energies are tied to one measured line, so the functionals' agreement on their size shows little, and it's their changes between members that test them. The runs have a frozen core, and on our test molecules r²SCAN's 2p shifts of Al, Si, P and S were on average 6 to 7% larger than all-electron PySCF's, by up to 0.6 eV, and some metals' were off by as large a share or more. A small shift whose initial- and final-state parts nearly cancel can be off by a larger one. A member with unlike atoms of an element gives the sort that its note names. Unless the quantity names an element, that atom can be of another element from one member to the next, as the one that binds comes first. Outside metals each face has its own zero, its vacuum level, so a change of binding energy between faces includes that of their potentials, and spectra wouldn't show it as it stands. Members can differ in their site and coverage, and their own records have the known errors."], "members": [{"member": "hydroxylated monoclinic HfO₂(-111), with 2.3 terminal OH and 2.3 bridging OH per nm²", "note": "4f7/2 of Hf in C8H21HfN2O, bonded to 2 N and O, and to 2 O of the surface; its sort is unchecked against measurements", "r²SCAN": 20.89, "HSE06": 20.89, "PBEsol": 20.57}, {"member": "α-cristobalite SiO₂(101) with 4.9 single silanols per nm²", "note": "4f7/2 of Hf in C8H21HfN2O, bonded to O and 2 N, and to 2 O of the surface; its sort is unchecked against measurements", "r²SCAN": 21.09, "HSE06": 21.1, "PBEsol": 20.78}], "agreement": {"margin": 0.1, "all methods": {"on_each_member's_sign": {"agree": 2, "disagree": 0}, "on_each_pair's_order": {"agree": 1, "disagree": 0}}, "HSE06 against r²SCAN": {"on_each_member's_sign": {"agree": 2, "disagree": 0}, "on_each_pair's_order": {"agree": 1, "disagree": 0}, "mean_difference": 0.005, "mean_absolute_difference_as_percent_of_the_mean_size": 0.0, "mean_absolute_difference_in_changes_between_members_as_percent_of_their_mean_size": 5.0}, "PBEsol against r²SCAN": {"on_each_member's_sign": {"agree": 2, "disagree": 0}, "on_each_pair's_order": {"agree": 1, "disagree": 0}, "mean_difference": -0.315, "mean_absolute_difference_as_percent_of_the_mean_size": 1.5, "mean_absolute_difference_in_changes_between_members_as_percent_of_their_mean_size": 5.0}}}, {"quantity": "O 1s binding energy from the clean face's vacuum level, in eV", "methods_and_checks": ["Plane-wave PAW DFT in VASP 6.6.1, as the difference of total energies with and without a core hole, corrected on a surface for the hole's periodic images. Each functional takes the same structure, which r²SCAN+rVV10 in our DFT code relaxed, mostly from a learned potential's proposal. Each element's binding energies are tied to one measured line, so the functionals' agreement on their size shows little, and it's their changes between members that test them. The runs have a frozen core, and on our test molecules r²SCAN's 2p shifts of Al, Si, P and S were on average 6 to 7% larger than all-electron PySCF's, by up to 0.6 eV, and some metals' were off by as large a share or more. A small shift whose initial- and final-state parts nearly cancel can be off by a larger one. A member with unlike atoms of an element gives the sort that its note names. Unless the quantity names an element, that atom can be of another element from one member to the next, as the one that binds comes first. Outside metals each face has its own zero, its vacuum level, so a change of binding energy between faces includes that of their potentials, and spectra wouldn't show it as it stands. Members can differ in their site and coverage, and their own records have the known errors."], "members": [{"member": "hydroxylated monoclinic HfO₂(-111), with 2.3 terminal OH and 2.3 bridging OH per nm²", "note": "1s of O in C8H21HfN2O, bonded to H and Hf, and to Hf of the surface; its sort is unchecked against measurements", "r²SCAN": 536.7, "HSE06": 536.71, "PBEsol": 536.69}, {"member": "α-cristobalite SiO₂(101) with 4.9 single silanols per nm²", "note": "1s of O in C8H21HfN2O, bonded to H and Hf; its sort is unchecked against measurements", "r²SCAN": 537.05, "HSE06": 537.04, "PBEsol": 537.07}], "agreement": {"margin": 0.1, "all methods": {"on_each_member's_sign": {"agree": 2, "disagree": 0}, "on_each_pair's_order": {"agree": 1, "disagree": 0}}, "HSE06 against r²SCAN": {"on_each_member's_sign": {"agree": 2, "disagree": 0}, "on_each_pair's_order": {"agree": 1, "disagree": 0}, "mean_difference": 0.0, "mean_absolute_difference_as_percent_of_the_mean_size": 0.0, "mean_absolute_difference_in_changes_between_members_as_percent_of_their_mean_size": 5.7}, "PBEsol against r²SCAN": {"on_each_member's_sign": {"agree": 2, "disagree": 0}, "on_each_pair's_order": {"agree": 1, "disagree": 0}, "mean_difference": 0.005, "mean_absolute_difference_as_percent_of_the_mean_size": 0.0, "mean_absolute_difference_in_changes_between_members_as_percent_of_their_mean_size": 8.6}}}, {"quantity": "N 1s binding energy from the clean face's vacuum level, in eV", "methods_and_checks": ["Plane-wave PAW DFT in VASP 6.6.1, as the difference of total energies with and without a core hole, corrected on a surface for the hole's periodic images. Each functional takes the same structure, which r²SCAN+rVV10 in our DFT code relaxed, mostly from a learned potential's proposal. Each element's binding energies are tied to one measured line, so the functionals' agreement on their size shows little, and it's their changes between members that test them. The runs have a frozen core, and on our test molecules r²SCAN's 2p shifts of Al, Si, P and S were on average 6 to 7% larger than all-electron PySCF's, by up to 0.6 eV, and some metals' were off by as large a share or more. A small shift whose initial- and final-state parts nearly cancel can be off by a larger one. A member with unlike atoms of an element gives the sort that its note names. Unless the quantity names an element, that atom can be of another element from one member to the next, as the one that binds comes first. Outside metals each face has its own zero, its vacuum level, so a change of binding energy between faces includes that of their potentials, and spectra wouldn't show it as it stands. Members can differ in their site and coverage, and their own records have the known errors."], "members": [{"member": "hydroxylated monoclinic HfO₂(-111), with 2.3 terminal OH and 2.3 bridging OH per nm²", "note": "1s of N in C8H21HfN2O, bonded to 2 C and Hf, and to Hf of the surface; its sort is unchecked against measurements", "r²SCAN": 403.01, "HSE06": 403.13, "PBEsol": 403.16}, {"member": "α-cristobalite SiO₂(101) with 4.9 single silanols per nm²", "note": "1s of N in C8H21HfN2O, bonded to 2 C and Hf; its sort is unchecked against measurements", "r²SCAN": 402.57, "HSE06": 402.62, "PBEsol": 402.76}], "agreement": {"margin": 0.1, "all methods": {"on_each_member's_sign": {"agree": 2, "disagree": 0}, "on_each_pair's_order": {"agree": 1, "disagree": 0}}, "HSE06 against r²SCAN": {"on_each_member's_sign": {"agree": 2, "disagree": 0}, "on_each_pair's_order": {"agree": 1, "disagree": 0}, "mean_difference": 0.085, "mean_absolute_difference_as_percent_of_the_mean_size": 0.0, "mean_absolute_difference_in_changes_between_members_as_percent_of_their_mean_size": 15.9}, "PBEsol against r²SCAN": {"on_each_member's_sign": {"agree": 2, "disagree": 0}, "on_each_pair's_order": {"agree": 1, "disagree": 0}, "mean_difference": 0.17, "mean_absolute_difference_as_percent_of_the_mean_size": 0.0, "mean_absolute_difference_in_changes_between_members_as_percent_of_their_mean_size": 9.1}}}, {"quantity": "C 1s binding energy from the clean face's vacuum level, in eV", "methods_and_checks": ["Plane-wave PAW DFT in VASP 6.6.1, as the difference of total energies with and without a core hole, corrected on a surface for the hole's periodic images. Each functional takes the same structure, which r²SCAN+rVV10 in our DFT code relaxed, mostly from a learned potential's proposal. Each element's binding energies are tied to one measured line, so the functionals' agreement on their size shows little, and it's their changes between members that test them. The runs have a frozen core, and on our test molecules r²SCAN's 2p shifts of Al, Si, P and S were on average 6 to 7% larger than all-electron PySCF's, by up to 0.6 eV, and some metals' were off by as large a share or more. A small shift whose initial- and final-state parts nearly cancel can be off by a larger one. A member with unlike atoms of an element gives the sort that its note names. Unless the quantity names an element, that atom can be of another element from one member to the next, as the one that binds comes first. Outside metals each face has its own zero, its vacuum level, so a change of binding energy between faces includes that of their potentials, and spectra wouldn't show it as it stands. Members can differ in their site and coverage, and their own records have the known errors."], "members": [{"member": "hydroxylated monoclinic HfO₂(-111), with 2.3 terminal OH and 2.3 bridging OH per nm²", "note": "1s of C in C8H21HfN2O, bonded to 2 H, N and C; its sort is unchecked against measurements", "r²SCAN": 290.72, "HSE06": 290.76, "PBEsol": 290.72}, {"member": "α-cristobalite SiO₂(101) with 4.9 single silanols per nm²", "note": "1s of C in C8H21HfN2O, bonded to 2 H, N and C; its sort is unchecked against measurements", "r²SCAN": 290.54, "HSE06": 290.58, "PBEsol": 290.55}], "agreement": {"margin": 0.1, "all methods": {"on_each_member's_sign": {"agree": 2, "disagree": 0}, "on_each_pair's_order": {"agree": 1, "disagree": 0}}, "HSE06 against r²SCAN": {"on_each_member's_sign": {"agree": 2, "disagree": 0}, "on_each_pair's_order": {"agree": 1, "disagree": 0}, "mean_difference": 0.04, "mean_absolute_difference_as_percent_of_the_mean_size": 0.0, "mean_absolute_difference_in_changes_between_members_as_percent_of_their_mean_size": 0.0}, "PBEsol against r²SCAN": {"on_each_member's_sign": {"agree": 2, "disagree": 0}, "on_each_pair's_order": {"agree": 1, "disagree": 0}, "mean_difference": 0.005, "mean_absolute_difference_as_percent_of_the_mean_size": 0.0, "mean_absolute_difference_in_changes_between_members_as_percent_of_their_mean_size": 5.6}}}, {"quantity": "shift from the substrate's own line, of a surface atom that the species has changed, in eV", "methods_and_checks": ["Plane-wave PAW DFT in VASP 6.6.1, as the difference of total energies with and without a core hole, corrected on a surface for the hole's periodic images. Each functional takes the same structure, which r²SCAN+rVV10 in our DFT code relaxed, mostly from a learned potential's proposal. Each element's binding energies are tied to one measured line, so the functionals' agreement on their size shows little, and it's their changes between members that test them. The runs have a frozen core, and on our test molecules r²SCAN's 2p shifts of Al, Si, P and S were on average 6 to 7% larger than all-electron PySCF's, by up to 0.6 eV, and some metals' were off by as large a share or more. A small shift whose initial- and final-state parts nearly cancel can be off by a larger one. A member with unlike atoms of an element gives the sort that its note names. Unless the quantity names an element, that atom can be of another element from one member to the next, as the one that binds comes first. Outside metals each face has its own zero, its vacuum level, so a change of binding energy between faces includes that of their potentials, and spectra wouldn't show it as it stands. Members can differ in their site and coverage, and their own records have the known errors."], "members": [{"member": "hydroxylated monoclinic HfO₂(-111), with 2.3 terminal OH and 2.3 bridging OH per nm²", "note": "4f7/2 of surface Hf bonded to 6 O, and to O of the species; its sort is unchecked against measurements", "r²SCAN": -0.02, "HSE06": 0.01, "PBEsol": -0.04}, {"member": "α-cristobalite SiO₂(101) with 4.9 single silanols per nm²", "note": "1s of surface O bonded to Si, and to Hf of the species; its sort is unchecked against measurements", "r²SCAN": -1.59, "HSE06": -1.58, "PBEsol": -1.53}], "agreement": {"margin": 0.1, "all methods": {"on_each_member's_sign": {"agree": 1, "disagree": 0, "too_close_to_tell": 1}, "on_each_pair's_order": {"agree": 1, "disagree": 0}}, "HSE06 against r²SCAN": {"on_each_member's_sign": {"agree": 1, "disagree": 0, "too_close_to_tell": 1}, "on_each_pair's_order": {"agree": 1, "disagree": 0}, "mean_difference": 0.02, "mean_absolute_difference_as_percent_of_the_mean_size": 2.5, "mean_absolute_difference_in_changes_between_members_as_percent_of_their_mean_size": 1.3}, "PBEsol against r²SCAN": {"on_each_member's_sign": {"agree": 1, "disagree": 0, "too_close_to_tell": 1}, "on_each_pair's_order": {"agree": 1, "disagree": 0}, "mean_difference": 0.02, "mean_absolute_difference_as_percent_of_the_mean_size": 5.0, "mean_absolute_difference_in_changes_between_members_as_percent_of_their_mean_size": 5.1}}}]}